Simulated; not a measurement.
{"series": "Au on B's site in different crystals", "what_changes": "the host, in order of its band gap", "about": "These values are gathered from the members' own records, and the series may have further members that aren't given here. A pair of members is compared in the methods that have both. The methods disagree on it if two put it in opposite orders, each by more than any stated margin, and it's otherwise too close to tell if one is within that margin. Signs are counted likewise. A percentage is null where the mean size is within the margin. Agreement between methods doesn't show that they're right.", "quantities": [{"quantity": "the donor level, at which it stops being positive, in eV below the conduction-band bottom", "methods_and_checks": ["Each member is one guest atom in a supercell at one k-point, corrected for the cell's size, and usually by a larger cell in r²SCAN, which in narrow gaps has four. With VASP its structures were searched for in PBEsol and relaxed in r²SCAN, with rVV10 where that is named. The hybrids HSE06 and DD-RSH-CAM, in our DFT code, start mainly from those and from each other's, and r²SCAN's levels are set against HSE06's band edges, so the three aren't independent. Spin–orbit coupling is left out. Where an element has several sites, members may be on different ones. A value that isn't settled is left out, and the members' own records have further doubts. On 104 measured levels r²SCAN was 14% of the gap off on average, which passed our mark. It missed on 3d metals on a site and in Ge. On 105 measured levels HSE06 was 13% of the gap off on average, which passed our mark. It missed on 3d metals on a site, on interstitials and in Ge. On 98 measured levels DD-RSH-CAM was 16% of the gap off on average, which passed our mark. It missed on 3d metals on a site, on interstitials, in Ge, on single acceptors, on interstitial hydrogen and on 3d metals. The tests of the method as it's run here weren't blind: the calculation, and our rules for which values count, were refined after results on those cases had been seen, though nothing was fitted to them. In earlier blind tests against measurement, all three passed our mark on hydrogen and missed it on single donors, and r²SCAN passed it on 3d metals and missed it on single acceptors. A level in the gap is never negative, so the tally of signs says nothing here."], "members": [{"member": "BAs (F-43m)", "r²SCAN": 1.35, "HSE06": 1.46, "DD-RSH-CAM": 1.36}, {"member": "BP (F-43m)", "r²SCAN": 1.27, "HSE06": 1.42, "DD-RSH-CAM": 1.34}, {"member": "Al7BN8 (Cm)", "r²SCAN": 4.06, "HSE06": 4.32, "DD-RSH-CAM": 4.63}, {"member": "BN (P6_3/mmc)", "r²SCAN+rVV10": 4.49, "HSE06": 4.68, "DD-RSH-CAM": 5.5}, {"member": "BN (F-43m)", "r²SCAN": 3.9, "HSE06": 4.18, "DD-RSH-CAM": 4.44}], "agreement": {"margin": 0.05, "all methods": {"on_each_member's_sign": {"agree": 5, "disagree": 0}, "on_each_pair's_order": {"agree": 9, "disagree": 0, "too_close_to_tell": 1}}, "DD-RSH-CAM against HSE06": {"on_each_member's_sign": {"agree": 5, "disagree": 0}, "on_each_pair's_order": {"agree": 9, "disagree": 0, "too_close_to_tell": 1}, "mean_difference": 0.242, "mean_absolute_difference_as_percent_of_the_mean_size": 9.8, "mean_absolute_difference_in_changes_between_members_as_percent_of_their_mean_size": 23.8}, "r²SCAN against HSE06": {"on_each_member's_sign": {"agree": 4, "disagree": 0}, "on_each_pair's_order": {"agree": 5, "disagree": 0, "too_close_to_tell": 1}, "mean_difference": -0.2, "mean_absolute_difference_as_percent_of_the_mean_size": 7.0, "mean_absolute_difference_in_changes_between_members_as_percent_of_their_mean_size": 5.4}}}, {"quantity": "the acceptor level, at which it turns negative, in eV above the valence-band top", "methods_and_checks": ["Each member is one guest atom in a supercell at one k-point, corrected for the cell's size, and usually by a larger cell in r²SCAN, which in narrow gaps has four. With VASP its structures were searched for in PBEsol and relaxed in r²SCAN, with rVV10 where that is named. The hybrids HSE06 and DD-RSH-CAM, in our DFT code, start mainly from those and from each other's, and r²SCAN's levels are set against HSE06's band edges, so the three aren't independent. Spin–orbit coupling is left out. Where an element has several sites, members may be on different ones. A value that isn't settled is left out, and the members' own records have further doubts. On 104 measured levels r²SCAN was 14% of the gap off on average, which passed our mark. It missed on 3d metals on a site and in Ge. On 105 measured levels HSE06 was 13% of the gap off on average, which passed our mark. It missed on 3d metals on a site, on interstitials and in Ge. On 98 measured levels DD-RSH-CAM was 16% of the gap off on average, which passed our mark. It missed on 3d metals on a site, on interstitials, in Ge, on single acceptors, on interstitial hydrogen and on 3d metals. The tests of the method as it's run here weren't blind: the calculation, and our rules for which values count, were refined after results on those cases had been seen, though nothing was fitted to them. In earlier blind tests against measurement, all three passed our mark on hydrogen and missed it on single donors, and r²SCAN passed it on 3d metals and missed it on single acceptors. A level in the gap is never negative, so the tally of signs says nothing here."], "members": [{"member": "BAs (F-43m)", "r²SCAN": 1.03, "HSE06": 0.92, "DD-RSH-CAM": 0.97}, {"member": "BP (F-43m)", "r²SCAN": 1.29, "HSE06": 1.15, "DD-RSH-CAM": 1.21}, {"member": "Al7BN8 (Cm)", "r²SCAN": 1.73, "HSE06": 1.49, "DD-RSH-CAM": 1.94}, {"member": "BN (P6_3/mmc)", "r²SCAN+rVV10": 3.02, "HSE06": 2.94, "DD-RSH-CAM": 3.67}, {"member": "BN (F-43m)", "r²SCAN": 2.96, "HSE06": 2.67, "DD-RSH-CAM": 3.13}], "agreement": {"margin": 0.05, "all methods": {"on_each_member's_sign": {"agree": 5, "disagree": 0}, "on_each_pair's_order": {"agree": 10, "disagree": 0}}, "DD-RSH-CAM against HSE06": {"on_each_member's_sign": {"agree": 5, "disagree": 0}, "on_each_pair's_order": {"agree": 10, "disagree": 0}, "mean_difference": 0.35, "mean_absolute_difference_as_percent_of_the_mean_size": 19.1, "mean_absolute_difference_in_changes_between_members_as_percent_of_their_mean_size": 31.7}, "r²SCAN against HSE06": {"on_each_member's_sign": {"agree": 4, "disagree": 0}, "on_each_pair's_order": {"agree": 6, "disagree": 0}, "mean_difference": 0.195, "mean_absolute_difference_as_percent_of_the_mean_size": 12.5, "mean_absolute_difference_in_changes_between_members_as_percent_of_their_mean_size": 11.4}}}, {"quantity": "formation energy from the elements at 0 K, with the Fermi level in mid-gap, in eV", "methods_and_checks": ["The guest comes from its element at 0 K, and any atom that it replaces returns to its own, so no compound limits their chemical potentials. The Fermi level is in the middle of HSE06's gap, and each method has its own lowest charge there. The elements have r²SCAN's structures and magnetic orders in each method, but for weak moments and moves worth under 0.05 eV, and any change that r²SCAN found in a larger supercell is added in each. Unless it's noted otherwise, the r²SCAN and rev-vdW-DF2 values are VASP's, shifted by our DFT code's difference from it on single points in r²SCAN. The HSE06 value comes from the same code and supercells as its levels, with no dispersion forces. The rev-vdW-DF2 value comes from single points in VASP on r²SCAN's structures and spins, at each charge within 0.5 eV of the lowest in r²SCAN. HSE06's and rev-vdW-DF2's formation energies haven't been checked against measurements."], "members": [{"member": "BAs (F-43m)", "r²SCAN": 3.83, "HSE06": 3.93, "rev-vdW-DF2": 3.77}, {"member": "BP (F-43m)", "r²SCAN": 5.09, "HSE06": 5.24, "rev-vdW-DF2": 4.96}, {"member": "Al7BN8 (Cm)", "r²SCAN": 4.33, "HSE06": 4.12, "rev-vdW-DF2": 4.31}, {"member": "BN (P6_3/mmc)", "r²SCAN+rVV10": 10.12, "HSE06": 10.53, "rev-vdW-DF2": 9.95}, {"member": "BN (F-43m)", "note": "The charge in mid-gap is 0 in r²SCAN, −1 in HSE06, −1 in rev-vdW-DF2.", "r²SCAN": 14.86, "HSE06": 14.71, "rev-vdW-DF2": 14.47}], "agreement": {"margin": 0.1, "all methods": {"on_each_member's_sign": {"agree": 5, "disagree": 0}, "on_each_pair's_order": {"agree": 10, "disagree": 0}}, "rev-vdW-DF2 against HSE06": {"on_each_member's_sign": {"agree": 5, "disagree": 0}, "on_each_pair's_order": {"agree": 10, "disagree": 0}, "mean_difference": -0.214, "mean_absolute_difference_as_percent_of_the_mean_size": 3.8, "mean_absolute_difference_in_changes_between_members_as_percent_of_their_mean_size": 5.9}, "r²SCAN against HSE06": {"on_each_member's_sign": {"agree": 4, "disagree": 0}, "on_each_pair's_order": {"agree": 6, "disagree": 0}, "mean_difference": 0.0275, "mean_absolute_difference_as_percent_of_the_mean_size": 2.2, "mean_absolute_difference_in_changes_between_members_as_percent_of_their_mean_size": 4.0}}}]}